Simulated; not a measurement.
{"formula": "SrBi2O4", "space_group": "R-3m", "property": "electric field gradients and quadrupole couplings", "method": {"name": "r²SCAN+rVV10", "program": "dft", "known_error": "In our tests on 74 crystals, 83 quadrupole couplings of various elements lay typically 10% from the measured ones, and within 25% four times in five, though small ones can be far off."}, "notes": ["The gradients are for atoms at rest. Vzz is the tensor's principal value of largest size. A coupling is the size of eQVzz/h, for the isotope's tabulated quadrupole moment Q (Stone, IAEA, INDC(NDS)-0833, 2021, and for Bi arXiv:2503.19488). A site's number counts its element's sites in the structure's order. The gradients are calculated with harder PAW data than usual, which can change the gradients at elements other than Bi by about a tenth.", "Spin–orbit coupling is left out, which can move the gradients at and beside Bi. In our tests it moved some heavy elements' by next to nothing, and Bi's in Bi₂Se₃ by over half.", "The remaining notes are on the crystal's structure and ground state.", "Without spin–orbit coupling, a wide gap in r²SCAN+rVV10 of an oxide of Bi is typically within about 10% of the measured edge of absorption."], "structure": {"cell": {"a": 3.966, "c": 29.43}, "sites": [["Sr", "3a", 0, 0, 0], ["Bi", "6c", 0, 0, 0.2275], ["O", "6c", 0, 0, 0.1041], ["O", "6c", 0, 0, 0.2957]], "relaxed_in": "r²SCAN+rVV10", "starting_structure": "a calculated one from the Alexandria database"}, "values": {"sites": {"Sr": {"Vzz_1e21_V_per_m2": 6.33, "asymmetry": 0.0, "isotope": "87Sr", "quadrupole_coupling_size_MHz": 46.7, "highest_NQR_line_MHz": 7.78}, "Bi": {"Vzz_1e21_V_per_m2": -85.7, "asymmetry": 0.0, "Vzz_axis": "along c (towards a neighbouring O)", "isotope": "209Bi", "quadrupole_coupling_size_MHz": 874, "highest_NQR_line_MHz": 146}, "O1": {"Vzz_1e21_V_per_m2": -8.47, "asymmetry": 0.0, "isotope": "17O", "quadrupole_coupling_size_MHz": 5.24, "highest_NQR_line_MHz": 1.57}, "O2": {"Vzz_1e21_V_per_m2": 8.33, "asymmetry": 0.0, "isotope": "17O", "quadrupole_coupling_size_MHz": 5.16, "highest_NQR_line_MHz": 1.55}}}, "ground_state": {"method": "r²SCAN+rVV10", "program": "dft", "energy_above_hull_meV_per_atom": 72, "magnetic_order": "none"}, "notes_on_the_results": {"notes": ["By Löwdin's projections, Bi's p orbital along the axis of Vzz holds 0.72 electrons, and the two across it 0.57 each on average. These counts move charge from anions to cations, so they compare only between sites with like neighbours, and to about 0.03 electron. In our tests an imbalance of under 0.2 electron followed the gradient poorly.", "The remaining notes are on the crystal's structure and ground state.", "The crystal lies 72 meV per atom above another structure of this formula, one from the Materials Project in space group C2/m."]}, "run_times": {"this_property": ["r²SCAN+rVV10 single point with electric field gradients (7 atoms, 392 k-points, 800 eV cutoff): 24 s on 4 vCPUs (AMD EPYC).", "r²SCAN+rVV10 single point (7 atoms, 392 k-points): 13 s on 4 vCPUs (AMD EPYC).", "Together these used 2.5 vCPU-minutes."]}}